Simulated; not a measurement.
{"formula": "LaPt2Al2", "space_group": "P4/nmm", "property": "Bader charges", "method": {"name": "r²SCAN, with Bader's analysis of the density", "program": "our DFT code", "known_error": "In our tests on over 100 crystals, our DFT code's and VASP's mean charges of an element differed by 0.01 e in the median, and by about 0.3 e at most, in perchlorates, where our DFT code's match a calculation with all the electrons."}, "notes": ["Sites are numbered by element in the order of the structure's list, and are given only where an element's atoms differ by 0.05 e or more.", "A Bader charge is not an oxidation state: in a salt it's usually smaller, and in an alloy it also counts how the atoms share the space.", "Our own script averages the atoms' charges, and gives any maximum of the density on a bond between two like atoms of a non-metal or metalloid to those atoms.", "Electrons between the atoms, as in an electride, count as an atom's unless the density has a maximum there.", "The values leave out spin–orbit coupling."], "caution": "The crystal's structure or ground state is in some doubt; see the notes after the results.", "structure": {"origin_choice": 2, "cell": {"a": 4.361, "c": 10.256}, "sites": [["La", "2c", 0.25, 0.25, 0.2502], ["Pt", "2a", 0.75, 0.25, 0], ["Pt", "2c", 0.25, 0.25, 0.6314], ["Al", "2b", 0.75, 0.25, 0.5], ["Al", "2c", 0.25, 0.25, 0.8759]], "relaxed_in": "r²SCAN", "starting_structure": "a calculated one from the Alexandria database"}, "values": {"mean_charges_e": {"La": 1.63, "Pt": -2.61, "Al": 1.8}, "charges_of_unlike_sites_e": {"Pt1": -1.99, "Pt2": -3.24, "Al1": 1.74, "Al2": 1.86}, "mean_basin_volumes_Å3": {"La": 21.1, "Pt": 30.8, "Al": 7.4}}, "ground_state": {"method": "r²SCAN", "program": "our DFT code", "energy_above_hull_meV_per_atom": 13, "magnetic_order": "none"}, "notes_on_the_results": {"notes": ["The remaining notes are on the crystal's structure and ground state.", "The crystal lies 13 meV per atom above another structure of this formula, one from Alexandria in space group I4/mmm."]}, "run_times": {"this_property": ["Our DFT code, r²SCAN single point with Bader charges (10 atoms, 432 k-points): 26 s on 4 vCPUs (AMD EPYC)."]}}